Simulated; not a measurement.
{"formula": "La6NiAg2", "space_group": "P2_1/c", "property": "Bader charges", "method": {"name": "r²SCAN, with Bader's analysis of the density", "program": "our DFT code", "known_error": "In our tests on over 100 crystals, our DFT code's and VASP's mean charges of an element differed by 0.01 e in the median, and by about 0.3 e at most, in perchlorates, where our DFT code's match a calculation with all the electrons."}, "notes": ["Sites are numbered by element in the order of the structure's list, and are given only where an element's atoms differ by 0.05 e or more.", "A Bader charge is not an oxidation state: in a salt it's usually smaller, and in an alloy it also counts how the atoms share the space.", "Our own script averages the atoms' charges, and gives any maximum of the density on a bond between two like atoms of a non-metal or metalloid to those atoms.", "Electrons between the atoms, as in an electride, count as an atom's unless the density has a maximum there."], "caution": "The crystal's structure or ground state is in some doubt; see the notes after the results.", "structure": {"cell": {"a": 6.921, "b": 7.677, "c": 12.415, "beta": 119.63}, "sites": [["La", "4e", 0.1213, 0.0221, 0.2549], ["La", "4e", 0.2249, 0.6744, 0.0521], ["La", "4e", 0.3686, 0.1894, 0.055], ["Ni", "2a", 0, 0, 0], ["Ag", "4e", 0.3288, 0.1054, 0.7656]], "relaxed_in": "r²SCAN", "starting_structure": "a calculated one from the Alexandria database"}, "values": {"mean_charges_e": {"La": 0.81, "Ni": -1.54, "Ag": -1.65}, "charges_of_unlike_sites_e": {"La1": 0.86, "La2": 0.71, "La3": 0.85}, "mean_basin_volumes_Å3": {"La": 31.7, "Ni": 24.9, "Ag": 35.8}}, "ground_state": {"method": "r²SCAN", "program": "our DFT code", "energy_above_hull_meV_per_atom": 56, "magnetic_order": "ferromagnetic", "kind_of_order_is_decided_in_this_method": false}, "notes_on_the_results": {"notes": ["The remaining notes are on the crystal's structure and ground state.", "The magnetic order is undecided, since the lowest states are too close to rank with confidence. DFT often gives a metal weak moments that the real one lacks, so this one's may not be real."]}, "run_times": {"this_property": ["Our DFT code, r²SCAN single point with Bader charges (18 atoms, 168 k-points, spin-polarised): 6.3 min on 16 vCPUs (Intel Xeon)."]}}